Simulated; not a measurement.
{"formula": "Cr5Ge3", "space_group": "I4/mcm", "property": "cell", "units": {"volume": "Å³ per atom", "a": "Å", "c": "Å"}, "notes": ["A calculated cell leaves out zero-point and thermal expansion, unless its method names them.", "The starting structure is a calculated one from the Materials Project, with 16 atoms in the primitive cell.", "Each ground state has the lowest of a few collinear magnetic orders, which needn't be the real crystal's.", "A method without structure_from relaxed the crystal itself. Its time sums all of its runs on this crystal, with any search of magnetic orders. A method with structure_from starts from that ground state, whose runs its time leaves out, and so does one with relaxed_again_from, which then relaxes the crystal by its own method. Runs on elements and free atoms, which many crystals share, are mostly left out too. Machines differ, so like runs' times can differ severalfold. K-points are counted before symmetry."], "calculated": {"learned potentials": [{"method": "MACE-MPA-0 (a learned potential that was trained on PBE), at its own relaxed structure and not DFT's", "program": "UPET 0.3.1; MACE 0.3.16; ASE 3.30", "calculation": "a look by learned potentials", "values": {"volume": 12.96}, "vCPU_hours": 0.33, "longest_run": "The learned potentials MACE-MPA-0, PET-MAD, PET-OMat and PET-OMATPES, relaxation in each (76 atoms): 84 s on 4 vCPUs (AMD EPYC)", "time_is_shared_with": ["PET-OMATPES", "PET-OMat"]}, {"method": "PET-OMat (a learned potential that was trained on PBE), at its own relaxed structure and not DFT's", "program": "UPET 0.3.1; MACE 0.3.16; ASE 3.30", "calculation": "a look by learned potentials", "values": {"volume": 13.2}, "vCPU_hours": 0.33, "longest_run": "The learned potentials MACE-MPA-0, PET-MAD, PET-OMat and PET-OMATPES, relaxation in each (76 atoms): 84 s on 4 vCPUs (AMD EPYC)", "time_is_shared_with": ["PET-OMATPES", "MACE-MPA-0"]}, {"method": "PET-OMATPES (a learned potential that was trained on r²SCAN), at its own relaxed structure and not DFT's", "program": "UPET 0.3.1; MACE 0.3.16; ASE 3.30", "calculation": "a look by learned potentials", "values": {"volume": 13.95}, "vCPU_hours": 0.33, "longest_run": "The learned potentials MACE-MPA-0, PET-MAD, PET-OMat and PET-OMATPES, relaxation in each (76 atoms): 84 s on 4 vCPUs (AMD EPYC)", "time_is_shared_with": ["PET-OMat", "MACE-MPA-0"]}], "the local density approximation": [{"method": "LDA", "program": "our DFT code", "values": {"volume": 11.96, "a": 9.121, "c": 4.6}, "magnetic_order": "none", "vCPU_hours": 1.3, "longest_run": "Our DFT code, LDA single point (16 atoms, 160 k-points, spin-polarised, light settings): 97 s on 4 vCPUs (Intel Xeon)"}], "GGAs": [{"method": "AM05", "program": "VASP 6.6.1", "values": {"volume": 12.23, "a": 9.188, "c": 4.637}, "magnetic_order": "none"}, {"method": "BLYP", "program": "our DFT code", "values": {"volume": 13.85, "a": 9.541, "c": 4.87}, "magnetic_order": "antiferromagnetic", "vCPU_hours": 49, "longest_run": "Our DFT code, BLYP single point (16 atoms, 160 k-points, spin-polarised, light settings): 6.7 min on 32 vCPUs (Intel Xeon)"}, {"method": "PBE", "program": "VASP 6.6.1", "values": {"volume": 13.05, "a": 9.378, "c": 4.75}, "magnetic_order": "antiferromagnetic"}, {"method": "PBE", "program": "our DFT code", "values": {"volume": 13.01, "a": 9.366, "c": 4.747}, "magnetic_order": "antiferromagnetic", "vCPU_hours": 60, "longest_run": "Our DFT code, PBE single point (16 atoms, 160 k-points, spin-polarised, light settings): 14 min on 16 vCPUs (Intel Xeon)"}, {"method": "PBEsol", "program": "our DFT code", "values": {"volume": 12.28, "a": 9.199, "c": 4.645}, "magnetic_order": "none", "vCPU_hours": 2.3, "longest_run": "Our DFT code, PBEsol single point (32 atoms, 80 k-points, spin-polarised, light settings): 95 s on 4 vCPUs (Intel Xeon)"}, {"method": "PBEsol", "program": "VASP 6.6.1", "values": {"volume": 12.3, "a": 9.203, "c": 4.646}, "magnetic_order": "none"}, {"method": "revPBE", "program": "our DFT code", "values": {"volume": 13.49, "a": 9.475, "c": 4.809}, "magnetic_order": "antiferromagnetic", "vCPU_hours": 59, "longest_run": "Our DFT code, revPBE single point (16 atoms, 160 k-points, spin-polarised, light settings): 20 min on 16 vCPUs (AMD EPYC)"}, {"method": "RPBE", "program": "our DFT code", "values": {"volume": 13.68, "a": 9.523, "c": 4.827}, "magnetic_order": "antiferromagnetic", "vCPU_hours": 60, "longest_run": "Our DFT code, RPBE single point (16 atoms, 160 k-points, spin-polarised, light settings): 13 min on 16 vCPUs (AMD EPYC)"}], "GGAs with dispersion forces": [{"method": "BEEF-vdW", "program": "VASP 6.6.1", "values": {"volume": 13.4, "a": 9.463, "c": 4.79}, "magnetic_order": "antiferromagnetic"}, {"method": "optB86b-vdW", "program": "VASP 6.6.1", "values": {"volume": 12.59, "a": 9.276, "c": 4.684}, "magnetic_order": "antiferromagnetic, undecided"}, {"method": "optB88-vdW", "program": "VASP 6.6.1", "values": {"volume": 12.95, "a": 9.352, "c": 4.737}, "magnetic_order": "antiferromagnetic"}, {"method": "PBE+D3", "program": "our DFT code", "values": {"volume": 12.42, "a": 9.235, "c": 4.662}, "magnetic_order": "antiferromagnetic, undecided", "vCPU_hours": 3.6, "longest_run": "Our DFT code, PBE+D3 relaxation (16 atoms, 648 k-points, spin-polarised, 7 steps): 4.1 min on 16 vCPUs (Intel Xeon)"}, {"method": "rev-vdW-DF2", "program": "VASP 6.6.1", "values": {"volume": 12.61, "a": 9.279, "c": 4.687}, "magnetic_order": "antiferromagnetic, undecided"}, {"method": "revPBE+D3", "program": "our DFT code", "values": {"volume": 12.26, "a": 9.198, "c": 4.638}, "magnetic_order": "antiferromagnetic, undecided", "vCPU_hours": 2.6, "longest_run": "Our DFT code, revPBE+D3 single point (32 atoms, 80 k-points, spin-polarised, light settings): 3.1 min on 4 vCPUs (Intel Xeon)"}, {"method": "rVV10", "program": "VASP 6.6.1", "values": {"volume": 13.05, "a": 9.378, "c": 4.75}, "magnetic_order": "antiferromagnetic"}, {"method": "vdW-DF-cx", "program": "VASP 6.6.1", "values": {"volume": 12.37, "a": 9.224, "c": 4.654}, "magnetic_order": "antiferromagnetic, undecided"}, {"method": "vdW-DF2", "program": "VASP 6.6.1", "values": {"volume": 14.31, "a": 9.637, "c": 4.929}, "magnetic_order": "ferrimagnetic"}, {"method": "vdW-DF3-opt2", "program": "VASP 6.6.1", "values": {"volume": 12.53, "a": 9.259, "c": 4.677}, "magnetic_order": "antiferromagnetic, undecided"}], "meta-GGAs": [{"method": "MS2", "program": "VASP 6.6.1", "notes": ["In our tests on magnetic metals, MS2's runs in VASP on one structure settled in states up to 0.17 eV per atom apart."], "values": {"volume": 13.06, "a": 9.377, "c": 4.752}, "magnetic_order": "antiferromagnetic"}, {"method": "revTPSS", "program": "VASP 6.6.1", "values": {"volume": 12.65, "a": 9.29, "c": 4.691}, "magnetic_order": "antiferromagnetic"}, {"method": "r²SCAN", "program": "our DFT code", "values": {"volume": 14.71, "a": 9.737, "c": 4.964}, "magnetic_order": "antiferromagnetic", "vCPU_hours": 20, "longest_run": "Our DFT code, r²SCAN single point (32 atoms, 80 k-points, spin-polarised, light settings): 15 min on 16 vCPUs (Intel Xeon Platinum 8488C)"}, {"method": "r²SCAN", "program": "VASP 6.6.1", "values": {"volume": 14.74, "a": 9.738, "c": 4.972}, "magnetic_order": "antiferromagnetic"}, {"method": "r²SCAN+D3", "program": "our DFT code", "values": {"volume": 14.32, "a": 9.659, "c": 4.913}, "magnetic_order": "antiferromagnetic", "vCPU_hours": 49, "longest_run": "Our DFT code, r²SCAN+D3 single point (16 atoms, 160 k-points, spin-polarised, light settings): 8.8 min on 32 vCPUs (Intel Xeon)"}, {"method": "r²SCAN+D4", "program": "our DFT code", "values": {"volume": 14.92, "a": 9.76, "c": 5.013}, "magnetic_order": "antiferromagnetic", "vCPU_hours": 33, "longest_run": "Our DFT code, r²SCAN+D4 single point (16 atoms, 160 k-points, spin-polarised, light settings): 6.2 min on 16 vCPUs (Intel Xeon)"}, {"method": "r²SCAN+rVV10", "program": "our DFT code", "values": {"volume": 14.45, "a": 9.686, "c": 4.929}, "magnetic_order": "antiferromagnetic", "vCPU_hours": 51, "longest_run": "Our DFT code, r²SCAN+rVV10 single point (32 atoms, 80 k-points, spin-polarised, light settings): 16 min on 16 vCPUs (Intel Xeon)"}, {"method": "SCAN", "program": "VASP 6.6.1", "values": {"volume": 14.24, "a": 9.635, "c": 4.907}, "magnetic_order": "antiferromagnetic"}], "hybrid functionals": [{"method": "B3LYP", "program": "our DFT code", "values": {"volume": 16.3}, "magnetic_order": "antiferromagnetic", "vCPU_hours": 32, "longest_run": "Our DFT code, B3LYP relaxation (16 atoms, 45 k-points, spin-polarised, 8 steps): 27 min on 16 vCPUs (AMD EPYC)", "notes_on_the_results": {"notes": ["Its relaxed structure has space group I-4c2."]}}, {"method": "HSE06", "program": "our DFT code", "values": {"volume": 15.78, "a": 10.042, "c": 5.007}, "magnetic_order": "antiferromagnetic", "vCPU_hours": 25, "longest_run": "Our DFT code, r²SCAN single point (32 atoms, 80 k-points, spin-polarised, light settings): 15 min on 16 vCPUs (Intel Xeon Platinum 8488C)"}, {"method": "HSE06+D3", "program": "our DFT code", "values": {"volume": 14.81, "a": 9.841, "c": 4.895}, "magnetic_order": "antiferromagnetic", "vCPU_hours": 63, "longest_run": "Our DFT code, r²SCAN+rVV10 single point (32 atoms, 80 k-points, spin-polarised, light settings): 16 min on 16 vCPUs (Intel Xeon)"}, {"method": "HSEsol", "program": "our DFT code", "values": {"volume": 15.1, "a": 9.904, "c": 4.925}, "magnetic_order": "antiferromagnetic", "vCPU_hours": 25, "longest_run": "Our DFT code, r²SCAN single point (32 atoms, 80 k-points, spin-polarised, light settings): 15 min on 16 vCPUs (Intel Xeon Platinum 8488C)"}, {"method": "PBE0", "program": "our DFT code", "values": {"volume": 15.72, "a": 10.042, "c": 4.99}, "magnetic_order": "antiferromagnetic", "vCPU_hours": 28, "longest_run": "Our DFT code, PBE0 relaxation (16 atoms, 45 k-points, spin-polarised, 5 steps): 17 min on 16 vCPUs (AMD EPYC)"}, {"method": "r²SCAN0", "program": "our DFT code", "values": {"volume": 15.91, "a": 10.087, "c": 5.004}, "magnetic_order": "antiferromagnetic", "vCPU_hours": 32, "longest_run": "Our DFT code, r²SCAN0 relaxation (16 atoms, 45 k-points, spin-polarised, 6 steps): 33 min on 16 vCPUs (Intel Xeon)"}, {"method": "r²SCANh", "program": "our DFT code", "values": {"volume": 15.42, "a": 9.953, "c": 4.982}, "magnetic_order": "antiferromagnetic", "vCPU_hours": 28, "longest_run": "Our DFT code, r²SCANh relaxation (16 atoms, 45 k-points, spin-polarised, 5 steps): 24 min on 16 vCPUs (Intel Xeon)"}]}, "without_a_value": [{"methods": ["LAK in VASP", "r²SCAN in ABINIT", "r²SCAN-L in VASP", "OFR2 in VASP"], "why": "It gave no result. It was stopped before it finished."}, {"methods": ["PBE+U in our DFT code"], "why": "Our set-up doesn't run it: PBE+U's Hubbard U and elements' energies were fitted to oxides, and don't hold in an alloy."}]}